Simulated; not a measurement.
{"formula": "LaB6", "space_group": "Pm-3m", "property": "relaxed structure and ground state", "method": {"name": "revPBE", "program": "dft", "in_general": "The crystal is relaxed with density functional theory in a plane-wave PAW code, using revPBE, a GGA functional, with spin. DFT starts from a learned potential's guess (PET-MAD or PET-OMat) where that lies near the starting structure, and from the starting structure too where the guess goes far. A few collinear magnetic orders are tried wherever a moment survives, and the relaxation keeps the starting symmetry unless such an order lowers it. All this is at 0 K, for perfectly ordered crystals, without zero-point energy, spin–orbit coupling, a Hubbard U or long-range dispersion forces."}, "values": {"volume_Å3_per_atom": 10.4, "density_g_per_cm3": 4.65, "formation_energy_eV_per_atom": -0.555, "band_gap_eV": 0.0, "magnetic_order": "none"}, "structure": {"cell": {"a": 4.175}, "sites": [["La", "1a", 0, 0, 0], ["B", "6f", 0.1998, 0.5, 0.5]], "relaxed_in": "revPBE", "starting_structure": "a measured one from the Crystallography Open Database", "before_relaxation": {"space_group": "Pm-3m", "cell": {"a": 4.157}, "sites": [["La", "1a", 0, 0, 0], ["B", "6f", 0.1985, 0.5, 0.5]]}}, "measured": ["Measured at an unlisted temperature: a = 4.157 Å (source paper unknown; COD 2104747). The relaxed volume is 1.3% larger. In the measured cell, the relaxed fractional coordinates put every atom within 0.01 Å of its measured place."], "notes_on_the_results": {"notes": ["Relaxed LaB₆: space group Pm-3m, 7 atoms in the primitive cell, 10.40 Å³ per atom, 4.65 g/cm³", "Neighbours: La has 24 B at 3.07 Å. B has 5 B (1 at 1.67 and 4 at 1.77 Å) and 4 La at 3.07 Å.", "Formation energy: −0.555 eV per atom, from double hcp La (space group P6_3/mmc) and α-rhombohedral B (space group R-3m).", "Magnetism: no moments survive from a start with parallel spins.", "Band gap (revPBE): none, so it is a metal. The density of states at the Fermi level, averaged over about 0.1 eV, is 0.12 per eV per atom."]}, "run_times": {"this_calculation": ["revPBE single point, 4 runs (7 atoms): from 1 s (128 k-points, spin-polarised) to 3 s (500 k-points, spin-polarised, light settings) on 4 vCPUs (AMD EPYC), summing to 7 s.", "revPBE relaxation (7 atoms, 500 k-points, 6 steps): 4 s on 4 vCPUs (AMD EPYC).", "revPBE single point with band energies (7 atoms, 686 k-points, bands at 118 k-points): 2 s on 4 vCPUs (AMD EPYC).", "Together these used 52 vCPU-seconds."]}}